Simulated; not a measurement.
{"formula": "Yb3Pd2Ga9", "space_group": "Immm", "property": "electric field gradients and quadrupole couplings", "method": {"name": "r²SCAN", "program": "our DFT code", "known_error": "In our tests on 74 crystals, 83 quadrupole couplings of various elements lay typically 10% from the measured ones, and within 25% four times in five, though small ones can be far off."}, "notes": ["The gradients are for atoms at rest. Vzz is the tensor's principal value of largest size. A coupling is the size of eQVzz/h, for the isotope's tabulated quadrupole moment Q (Stone, IAEA, INDC(NDS)-0833, 2021). A site's number counts its element's sites in the structure's order.", "Spin–orbit coupling is left out, which can move the gradients at and beside Yb. In our tests it moved some heavy elements' by next to nothing, and Bi's in Bi₂Se₃ by over half.", "The gradient at Pd is what is left of large parts that cancel. In our repeats of gradients over 0.3 × 10²¹ V/m² that passed our other checks, our DFT code's and VASP's sizes differed by over a quarter at 3 of 36 sites of Pd and 12 of 55 of Pt.", "The remaining notes are on the crystal's structure and ground state.", "r²SCAN binds trivalent Yb too weakly, by about 0.6 eV for each Yb atom beyond its usual error, and divalent YbCl₂ by 0.4, in our tests against measurement. It also puts Yb's filled 4f levels too high, which narrows the gap of a compound of divalent Yb or closes it."], "caution": "Some of these results are doubtful; see the notes after them.", "structure": {"cell": {"a": 4.222, "b": 9.548, "c": 12.441}, "sites": [["Yb", "2a", 0, 0, 0], ["Yb", "4i", 0, 0, 0.299], ["Pd", "4h", 0, 0.182, 0.5], ["Ga", "2d", 0.5, 0, 0.5], ["Ga", "8l", 0, 0.2817, 0.1379], ["Ga", "8l", 0, 0.3668, 0.3447]], "relaxed_in": "r²SCAN", "starting_structure": "a calculated one from the Materials Project"}, "values": {"sites": {"Yb1": {"Vzz_1e21_V_per_m2": null}, "Yb2": {"Vzz_1e21_V_per_m2": null}, "Pd": {"Vzz_1e21_V_per_m2": -1.62, "asymmetry": 0.25, "isotope": "105Pd", "quadrupole_coupling_size_MHz": 25.8, "highest_NQR_line_MHz": 7.66}, "Ga1": {"Vzz_1e21_V_per_m2": -3.75, "asymmetry": 0.22, "Vzz_axis": "along a", "isotope": "69Ga", "quadrupole_coupling_size_MHz": 15.5, "highest_NQR_line_MHz": 7.81}, "Ga2": {"Vzz_1e21_V_per_m2": 5.38, "asymmetry": 0.42, "Vzz_axis": "at 78° to its shortest bond (to Ga)", "isotope": "69Ga", "quadrupole_coupling_size_MHz": 22.2, "highest_NQR_line_MHz": 11.4}, "Ga3": {"Vzz_1e21_V_per_m2": 3.06, "asymmetry": 0.49, "Vzz_axis": "at 45° to its shortest bond (to Ga)", "isotope": "69Ga", "quadrupole_coupling_size_MHz": 12.7, "highest_NQR_line_MHz": 6.58}}}, "ground_state": {"method": "r²SCAN", "program": "our DFT code", "energy_above_hull_meV_per_atom": 0, "magnetic_order": "none"}, "notes_on_the_results": {"notes": ["In 10²¹ V/m², Vzz comes out as −5.25 (asymmetry 0.36) at Yb1 and −6.5 (asymmetry 0.39) at Yb2. That isn't given as a value, since the f shell may be partly filled, and this calculation can't be relied on for which of its orbitals are filled.", "By Löwdin's projections, Ga1's p orbital along the axis of Vzz holds 0.83 electrons, and the two across it 0.68 each on average; Ga2's p orbital along the axis of Vzz holds 0.63 electrons, and the two across it 0.76 each on average; Ga3's p orbital along the axis of Vzz holds 0.69 electrons, and the two across it 0.76 each on average. These counts move charge from anions to cations, so they compare only between sites with like neighbours, and to about 0.03 electron. In our tests an imbalance of under 0.2 electron followed the gradient poorly.", "At Pd, a coarser mesh of k-points may change the gradient by up to a quarter, or by 0.04 × 10²¹ V/m² where it is small.", "The remaining notes are on the crystal's structure and ground state.", "Spin–orbit coupling takes the ground state's density of states at the Fermi level from 0.56 to 1.77 per eV per atom. So large a change may come from a sharp peak, and is then unreliable."]}, "run_times": {"this_property": ["Our DFT code, r²SCAN single point with electric field gradients, 2 runs (14 atoms): 34 s (400 k-points) and 46 s (768 k-points) on 16 vCPUs (AMD EPYC).", "Our DFT code, r²SCAN single point (14 atoms, 400 k-points): 32 s on 16 vCPUs (AMD EPYC).", "Together these used 30 vCPU-minutes."]}}